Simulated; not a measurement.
{"formula": "Fe2PdBr6Cl2", "space_group": "P-3", "property": "electric field gradients and quadrupole couplings", "method": {"name": "r²SCAN+U+rVV10 (U = 2.5 eV on Fe)", "program": "dft", "known_error": "In our tests on 74 crystals, none a known magnet or with a U, 83 quadrupole couplings lay typically 10% from the measured ones, but small ones can be far off, and in four salts with nearly degenerate d orbitals Fe's Mössbauer splittings were mostly 1.6 to 3 times too large."}, "notes": ["The gradients are for atoms at rest. Vzz is the tensor's principal value of largest size. A coupling is the size of eQVzz/h, for the isotope's tabulated quadrupole moment Q (Stone, IAEA, INDC(NDS)-0833, 2021).", "The gradients are those of the magnetic state, whose order, uneven filling of the orbitals or slight distortion can give a site a gradient or an asymmetry that the structure's symmetry forbids. Where it makes a site's atoms differ, the largest is given. An NQR line leaves out the hyperfine field of that order, which would split it.", "The remaining notes are on the crystal's structure and ground state.", "r²SCAN+U+rVV10 can choose the wrong magnetic order, or give one to a crystal that really has none."], "caution": "The crystal's structure or ground state is in some doubt; see the notes after the results.", "values": {"sites": {"Fe": {"Vzz_1e21_V_per_m2": -4.15, "asymmetry": 0.0}, "Pd": {"Vzz_1e21_V_per_m2": null}, "Br": {"Vzz_1e21_V_per_m2": 30.4, "asymmetry": 0.75, "isotope": "79Br", "quadrupole_coupling_size_MHz": 227, "highest_NQR_line_MHz": 124}, "Cl": {"Vzz_1e21_V_per_m2": 10.2, "asymmetry": 0.0, "Vzz_axis": "along c (towards a neighbouring Fe)", "isotope": "35Cl", "quadrupole_coupling_size_MHz": 20.2, "highest_NQR_line_MHz": 10.1}}}, "structure": {"cell": {"a": 6.521, "c": 8.987}, "sites": [["Fe", "2d", "1/3", "2/3", 0.2582], ["Pd", "1a", 0, 0, 0], ["Br", "6g", -0.01, 0.3191, 0.1722], ["Cl", "2d", "1/3", "2/3", 0.4965]], "relaxed_in": "r²SCAN+U+rVV10 (U = 2.5 eV on Fe)", "starting_structure": "a calculated one from the Alexandria database"}, "ground_state": {"method": "r²SCAN+U+rVV10", "program": "dft", "energy_above_hull_meV_per_atom": 98, "magnetic_order": "ferrimagnetic"}, "notes_on_the_results": {"notes": ["In 10²¹ V/m², Vzz comes out as −0.68 (asymmetry 0.00) at Pd. That isn't given as a value, since it's what is left of large parts that cancel, on which our codes have disagreed.", "By Löwdin's projections, Cl's p orbital along the axis of Vzz holds 1.72 electrons, and the two across it 1.89 each on average. These counts move charge from anions to cations, so they compare only between sites with like neighbours, and to about 0.03 electron. In our tests an imbalance of under 0.2 electron followed the gradient poorly.", "The remaining notes are on the crystal's structure and ground state.", "The crystal has moments on Pd, which has no U, and in our tests on such compounds the gap in r²SCAN+U+rVV10 was typically a third of HSE06's."]}, "run_times": {"this_property": ["r²SCAN+U+rVV10 single point with electric field gradients (11 atoms, 150 k-points, spin-polarised): 32 s on 16 vCPUs (Intel Xeon).", "r²SCAN+U+rVV10 single point (11 atoms, 150 k-points, spin-polarised): 49 s on 16 vCPUs (Intel Xeon).", "Together these used 22 vCPU-minutes."]}}